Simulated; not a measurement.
{"formula": "Pa3UN7", "space_group": "Cmcm", "property": "relaxed structure and formation energy", "method": {"name": "r²SCAN", "program": "dft", "known_error": "On compounds of Pa to Cm in our tests, with or without rVV10, it missed over 50 measured formation enthalpies by 0.07 to 0.08 eV per atom and 147 volumes by 2.2% on average. Its competing phases and elements may have used any of our builds. Put on one zero, their energies agreed within 0.13 meV per atom in nine of ten, but about one magnetic run in fifty ended in another state."}, "notes": ["A learned potential took the relaxation's first steps, and DFT finished it. No distortion of lower symmetry was looked for, except any that an order of spins or orbitals brings, so the crystal may be unstable against one.", "The values with spin–orbit coupling rest on a further run, with no atom moved. All the others leave it out. With Pa to Cm we haven't tested the coupling's effect on the formation energy against measurement, and it can differ much between functionals and between programs.", "The hull is built from a list of measured and predicted phases of these elements, in the same method. Most of those were relaxed by a learned potential and then loosely by DFT, which in a few left the potential's cell as it was.", "In our tests the cohesive energies of Th to Cm missed by up to 1 eV per atom.", "A label such as Pa1 counts that element's sites, in the structure's order.", "The formation energy is relative to tetragonal Pa, α-U and N₂ molecules.", "Our list of phases has no other structure of this formula, so none was compared.", "Few compounds of Pa have been made, so a missing competing phase is likelier than usual.", "In our tests against measurement, r²SCAN bound U₂N₃ too strongly, by 0.12 to 0.15 eV per atom, though it had UN's formation energy right.", "Protactinium and uranium have no stable isotopes, so this crystal is radioactive.", "The gap in r²SCAN is typically 20 to 30% too narrow, by our tests.", "With spin–orbit coupling a gap in r²SCAN is usually too narrow, so it needn't be nearer the real one than the gap without."], "values": {"formation_energy_eV_per_atom": -1.887, "energy_above_hull_meV_per_atom": 13, "cohesive_energy_eV_per_atom": 7.17, "band_gap_eV": 1.42, "gap_is_direct": true, "least_direct_gap_eV": 1.42, "density_g_per_cm3": 10.97, "volume_Å3_per_atom": 14.16, "magnetic_order": "none", "formation_energy_with_spin_orbit_eV_per_atom": -1.928, "band_gap_with_spin_orbit_eV": 1.29, "least_direct_gap_with_spin_orbit_eV": 1.29, "dimensions_of_bonding": 3, "is_polar": false, "nearest_neighbours_Å": {"U–N": 2.15, "Pa–N": 2.25}, "neighbours": {"Pa1": "8 N (2 at 2.35, 2 at 2.39 and 4 at 2.53 Å), 10 Pa (6 at 3.79 and 4 at 3.83 Å) and 2 U at 3.80 Å [PaN₈ cube]", "Pa2": "7 N at 2.25 to 2.42 Å, 7 Pa at 3.56 to 3.83 Å and 2 U at 3.66 Å", "U": "6 N (4 at 2.15 and 2 at 2.16 Å), 6 Pa (4 at 3.66 and 2 at 3.80 Å) and 2 U at 3.79 Å [UN₆ octahedron, angles 77 to 103°]", "N1": "4 Pa (2 at 2.25 and 2 at 2.39 Å)", "N2": "2 U at 2.16 Å and 2 Pa at 2.35 Å", "N3": "4 Pa at 2.35 Å", "N4": "1 U at 2.15 Å and 3 Pa (1 at 2.29, 1 at 2.42 and 1 at 2.53 Å)"}, "lowest_mixture_of_other_formulas": [{"formula": "Pa6UN12", "space_group": "R-3", "share_of_atoms": 0.864, "formation_energy_eV_per_atom": -1.954, "structure_is_from": "Alexandria"}, {"formula": "UN2", "space_group": "Fm-3m", "share_of_atoms": 0.136, "formation_energy_eV_per_atom": -1.558, "structure_is_from": "the Materials Project"}], "energy_above_that_mixture_meV_per_atom": 13}, "structure": {"cell": {"a": 7.607, "b": 10.792, "c": 7.588}, "sites": [["Pa", "4a", 0, 0, 0], ["Pa", "8g", 0.2341, 0.261, 0.25], ["U", "4b", 0, 0.5, 0], ["N", "4c", 0, 0.1341, 0.25], ["N", "4c", 0, 0.4037, 0.25], ["N", "4c", 0, 0.871, 0.25], ["N", "16h", 0.2199, 0.3755, 0.5242]], "relaxed_in": "r²SCAN", "before_relaxation": {"source": "a calculated one from the Alexandria database", "space_group": "Cmcm", "cell": {"a": 7.626, "b": 10.818, "c": 7.602}, "sites": [["Pa", "4a", 0, 0, 0], ["Pa", "8g", 0.2342, 0.261, 0.25], ["U", "4b", 0, 0.5, 0], ["N", "4c", 0, 0.1339, 0.25], ["N", "4c", 0, 0.4036, 0.25], ["N", "4c", 0, 0.871, 0.25], ["N", "16h", 0.2205, 0.3755, 0.5235]]}}, "notes_on_the_results": {"notes": ["Through its 8 N, Pa1 shares edges with 10 Pa and 2 U. Through its 7 N, Pa2 shares edges with 7 Pa and 2 U, and corners with 1 Pa and 2 U. Through its 6 N, U shares edges with 6 Pa, and corners with 4 Pa and 2 U (U–N–U 123°).", "No moments survive from a start with parallel spins.", "The band gap is direct, at the zone-boundary point k = (0, 1, 0). Here k is in the reciprocal axes of the conventional cell."]}, "run_times": {"relaxation_and_ground_state": ["The learned potential PET-OMat, first guess at the structure, which DFT may not use (22 atoms): 10 s on 4 vCPUs (AMD EPYC).", "r²SCAN single point, 3 runs (22 atoms): from 19 s (3×3×3 k-mesh) to 73 s (128 k-points) on 4 vCPUs (Intel Xeon), summing to 2.4 min.", "r²SCAN relaxation (22 atoms, 36 k-points, 8 steps): 56 s on 16 vCPUs (Intel Xeon).", "r²SCAN single point with band energies (22 atoms, 36 k-points, bands at 53 k-points): 15 s on 16 vCPUs (Intel Xeon).", "r²SCAN single point with band energies (22 atoms, 36 k-points, bands at 4 k-points): 36 s on 4 vCPUs (Intel Xeon).", "r²SCAN+SOC single point with band energies, 2 runs (22 atoms, 3×3×3 k-mesh): 23 s (bands at 10 k-points) and 29 s (with a search for the band edges over many further k-points) on 16 vCPUs (Intel Xeon).", "Together these used 45 vCPU-minutes."]}}